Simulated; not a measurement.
{"formula": "Fr2Hg3Te2", "space_group": "C2/m", "property": "relaxed structure and formation energy", "method": {"name": "r²SCAN+rVV10", "program": "dft", "known_error": "On compounds with a large volume per atom in our tests, it missed measured formation enthalpies by 0.06 eV per atom and volumes by 1.7% on average."}, "notes": ["A learned potential took the relaxation's first steps, and DFT finished it. No distortion of lower symmetry was looked for, except any that an order of spins or orbitals brings, so the crystal may be unstable against one.", "The values with spin–orbit coupling rest on a further run, with no atom moved. All the others leave it out.", "The hull is built from a list of measured and predicted phases of these elements, in the same method. Most of those were relaxed by a learned potential and then loosely by DFT, which in a few left the potential's cell as it was.", "A label such as Hg1 counts that element's sites, in the structure's order.", "Our list of phases has no other structure of this formula, so none was compared.", "Nearly all the compounds of Fr from which the hull is built are copies of like elements' compounds, so a missing competing phase is likelier than usual.", "Francium has no stable isotope, so this crystal is radioactive."], "caution": "Some of these results are doubtful; see the notes after them.", "values": {"formation_energy_eV_per_atom": -0.574, "energy_above_hull_meV_per_atom": 55, "band_gap_eV": 0.37, "gap_is_direct": true, "least_direct_gap_eV": 0.37, "density_g_per_cm3": 7.73, "volume_Å3_per_atom": 39.98, "magnetic_order": "none", "formation_energy_with_spin_orbit_eV_per_atom": -0.579, "band_gap_with_spin_orbit_eV": 0.28, "least_direct_gap_with_spin_orbit_eV": 0.28, "dimensions_of_bonding": 3, "is_polar": false, "nearest_neighbours_Å": {"Hg–Hg": 2.74, "Hg–Te": 2.89, "Fr–Hg": 3.77}, "neighbours": {"Fr": "6 Hg (2 at 3.77, 2 at 3.94 and 2 at 4.06 Å) and 4 Te (2 at 3.84, 1 at 3.98 and 1 at 3.99 Å) [1 more Te at 4.29 Å]", "Hg1": "2 Hg at 3.20 Å (180° apart) and 4 Fr at 3.77 Å", "Hg2": "2 Hg at 2.74 and 3.20 Å, 2 Te at 2.89 Å and 4 Fr (2 at 3.94 and 2 at 4.06 Å)", "Te": "2 Hg at 2.89 Å (113° apart) and 4 Fr (2 at 3.84, 1 at 3.98 and 1 at 3.99 Å)"}, "lowest_mixture_of_other_formulas": [{"formula": "FrHgTe", "space_group": "Immm", "share_of_atoms": 0.857, "formation_energy_eV_per_atom": -0.734, "structure_is_by_analogy": true}, {"formula": "Hg", "share_of_atoms": 0.143}], "energy_above_that_mixture_meV_per_atom": 55}, "structure": {"cell": {"a": 14.577, "b": 4.821, "c": 7.966, "beta": 89.4}, "sites": [["Fr", "4i", 0.3565, 0, 0.7512], ["Hg", "2a", 0, 0, 0], ["Hg", "4i", 0.0686, 0, 0.6165], ["Te", "4i", 0.3489, 0, 0.2524]], "relaxed_in": "r²SCAN+rVV10", "before_relaxation": {"source": "a guess, made by putting other elements into another crystal's structure, with its cell estimated from like compounds, by learned potentials and a fit to DFT's volumes", "space_group": "C2/m", "cell": {"a": 14.915, "b": 4.863, "c": 8.072, "beta": 90.48}, "sites": [["Fr", "4i", 0.3527, 0, 0.7508], ["Hg", "2a", 0, 0, 0], ["Hg", "4i", 0.069, 0, 0.6158], ["Te", "4i", 0.3476, 0, 0.2517]]}}, "notes_on_the_results": {"notes": ["With a gap as narrow as this crystal's, r²SCAN+rVV10 can put the wrong valley lowest, as it does in Ge.", "The formation energy is relative to bcc Fr (a calculated form, as the solid has never been made), solid Hg and trigonal Te.", "The relaxed crystal is itself among the listed phases, one built by analogy with a form of Cs₂Hg₃Te₂.", "No moments survive from a start with parallel spins.", "The band gap is direct, at the zone-boundary point k = (1, 0, 0). Here k is in the reciprocal axes of the conventional cell.", "Spin–orbit coupling changes the gap by at most a third, and on average narrows the direct gaps by under a third of the least one, so the bands are taken not to be inverted by it.", "In r²SCAN+rVV10, a gap as narrow as this crystal's is often half the real one, or less."]}, "run_times": {"relaxation_and_ground_state": ["The learned potential PET-MAD, first guess at the structure, which DFT may not use (7 atoms): 17 s on 4 vCPUs (Intel Xeon).", "r²SCAN+rVV10 single point, 5 runs (7 atoms): from 28 s (50 k-points, light settings) to 93 s (36 k-points, spin-polarised) on 4 vCPUs (Intel Xeon), summing to 4.2 min.", "r²SCAN+rVV10 relaxation, 2 runs (7 atoms): 93 s (144 k-points, 7 steps) and 2.5 min (60 k-points, 13 steps) on 16 vCPUs (Intel Xeon).", "r²SCAN+rVV10 single point with band energies (7 atoms, 96 k-points, bands at 139 k-points): 29 s on 16 vCPUs (Intel Xeon).", "r²SCAN+rVV10 single point with band energies (7 atoms, 96 k-points, bands at 10 k-points): 53 s on 4 vCPUs (Intel Xeon).", "r²SCAN+rVV10+SOC single point with band energies, 2 runs (7 atoms, 50 k-points): 64 s (bands at 10 k-points) and 2.8 min (with a search for the band edges over many further k-points) on 16 vCPUs.", "Together these used 2.6 vCPU-hours."]}}